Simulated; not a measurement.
{"formula": "Sc3TiCo2", "space_group": "Cmcm", "property": "plasma frequency and Fermi velocity", "method": {"name": "r²SCAN", "program": "The DFT code and BoltzTraP2 26.3.1", "known_error": "In our tests on 28 metals, its plasma frequencies missed the measured ones by 13% in the median and were mostly too high, most of all in the magnets Fe and FeSn, at 1.7 and 2.6 times the measured."}, "notes": ["BoltzTraP2 interpolated the bands from 432 irreducible k-points. The sums over the Fermi surface are at 300 K, without spin–orbit coupling. The plasma frequency is Drude's, unscreened. All electrons are taken to have one mean free path λ, which isn't calculated. Correlations that make electrons heavier are left out.", "These are the figures of the magnetic order that is given, and can change much with that order.", "The remaining notes are on the crystal's structure and ground state.", "r²SCAN puts the magnetic metals Cr, Fe and Co too low in energy beside many of their compounds, so one that has been made can seem unstable, most of all where that element is among its competing phases.", "r²SCAN can give a metal moments that are too large, or that the real one lacks, and can choose the wrong order."], "values": {"plasma_frequency_eV": 2.83, "rms_fermi_velocity_1e5_m_per_s": 2.91, "resistivity_times_mean_free_path_1e-16_ohm_m2": 19.2, "lowest_plasma_frequency_eV": 2.49, "highest_plasma_frequency_eV": 3.04, "resistivity_times_mean_free_path_along_best_axis_1e-16_ohm_m2": 16.9, "resistivity_times_mean_free_path_along_worst_axis_1e-16_ohm_m2": 23.6, "spin_polarisation_of_current_percent": -25}, "structure": {"cell": {"a": 8.635, "b": 8.838, "c": 5.549}, "sites": [["Sc", "4c", 0, 0.0809, 0.25], ["Sc", "8g", 0.1799, 0.7529, 0.25], ["Ti", "4c", 0, 0.4391, 0.25], ["Co", "8e", 0.2648, 0, 0]], "relaxed_in": "r²SCAN", "starting_structure": "a calculated one from the Alexandria database"}, "ground_state": {"method": "r²SCAN", "program": "dft", "energy_above_hull_meV_per_atom": 117, "magnetic_order": "ferrimagnetic"}, "notes_on_the_results": {"notes": ["The plasma frequency is 3.04 eV along a, 2.94 along b and 2.49 along c, with a root mean square of 2.83.", "The resistivity times λ is 16.9 × 10⁻¹⁶ Ω m² along a, 18.3 along b and 23.6 along c, with a harmonic mean of 19.2.", "The mean plasma frequency is 1.74 eV for the majority spin and 2.24 eV for the minority spin, which add in squares. In these sums the two spins have 0.35 and 0.29 states per eV and atom, with root-mean-square velocities of 2.40 and 3.42 × 10⁵ m/s. With one relaxation time, the current's spin polarisation is 25%, in favour of the minority spin."]}, "run_times": {"this_property": ["r²SCAN single point with band energies, 5 runs (12 atoms, 448 k-points, spin-polarised): from 29 s (bands at 75 k-points) to 52 s (bands at 320 k-points) on 16 vCPUs (AMD EPYC), summing to 3.6 min.", "BoltzTraP2, band interpolation and Boltzmann transport, 3 runs (12 atoms): from 5 s (17 bands, 75 irreducible k-points) to 6 s (19 bands, 432 irreducible k-points) on 4 vCPUs (Intel Xeon), summing to 16 s.", "Together these used 58 vCPU-minutes."]}}